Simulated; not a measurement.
{"formula": "CaTe", "space_group": "Fm-3m", "property": "the elastic constants, and the bulk, shear and Young's moduli", "method": {"name": "small strains, starting from the crystal as relaxed in revTPSS", "program": "VASP 6.6.1", "run_in": "revTPSS", "as_run": ["VASP strained the relaxed crystal, in revTPSS."], "in_general": "The cell is strained slightly along each independent direction, its atoms are relaxed, and the elastic constants are read from the stresses, in the ground state's own method and magnetic order. The moduli are Hill's means for a dense polycrystal at 0 K. They say how a perfect crystal gives at first, and nothing of when it yields or breaks. Our DFT code, VASP or ABINIT gives the forces and stresses, and our own scripts fit the constants to them. Outside our DFT code they also relax the atoms, and they correct VASP's stress for its cutoff."}, "notes": ["VASP strained the relaxed crystal, in revTPSS."], "structure": {"cell": {"a": 6.376}, "sites": [["Ca", "4a", 0, 0, 0], ["Te", "4b", 0.5, 0.5, 0.5]], "relaxed_in": "revTPSS", "starting_structure": "a measured one from the Crystallography Open Database"}, "values": {"bulk_modulus_in_GPa": 38, "shear_modulus_in_GPa": 25, "Young's_modulus_in_GPa": 61}, "notes_on_the_results": {"notes": ["Elastic constants in GPa (atoms relaxed under strains of about 1%): C₁₁ = 87.7, C₁₂ = 12.6, C₄₄ = 18.8.", "A polycrystal, by Hill's mean: bulk modulus 37.7 GPa, shear modulus 24.9 GPa, Young's modulus 61.2 GPa, Poisson's ratio 0.23."]}, "run_times": {"this_calculation": ["The learned potential PET-OMat, finite-difference Hessian to precondition DFT's relaxation, 2 runs (2 atoms): 1 s each on 4 vCPUs (Intel Xeon).", "VASP, revTPSS relaxation in a fixed cell for the elastic constants, 2 runs (2 atoms, 7×7×7 k-mesh, 1 step): 28 to 42 s each on 4 vCPUs (Intel Xeon).", "Together these used 4.8 vCPU-minutes."]}}